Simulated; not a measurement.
{"formula": "TeO2", "space_group": "Fdd2", "property": "Seebeck coefficient against doping and temperature", "of": {"carriers": "holes"}, "method": {"name": "Boltzmann equation at a constant relaxation time, on HSE06's bands with spin–orbit coupling, as our own script fitted them to its levels and r²SCAN's", "program": "The DFT code and BoltzTraP2 26.3.1", "known_error": "In our only tests with gaps over 1 eV in r²SCAN, on three oxides and TiCoSb, whose gaps reach 2.2 eV, it fell short of all 14 measured coefficients, typically by a third."}, "notes": ["BoltzTraP2 interpolated the bands from 322 k-points that symmetry leaves distinct, and misses further points near the edges by about 1 meV.", "Each mass is that of one parabolic band with as many holes and the same conductivity or Seebeck coefficient.", "The values without an axis are for grains of all orientations side by side.", "While one sign of carrier conducts, the coefficient depends on how the relaxation time changes with energy, and not on its length. The second set of values has scattering in proportion to the density of states, which in doped crystals missed measurements by more, nearly always falling short, and sometimes had the wrong sign.", "Doping only moves the Fermi level in the static crystal's bands, which is crude at 10²¹ per cm³. Phonon drag and polarons are left out, and whether the crystal can be so doped or so heated isn't calculated.", "The remaining notes are on the crystal's structure and ground state.", "The gap in r²SCAN is typically 20 to 30% too narrow, by our tests."], "caution": "Some of these results are doubtful; see the notes after them.", "structure": {"cell": {"a": 8.207, "b": 10.389, "c": 4.496}, "sites": [["Te", "8a", 0, 0, 0], ["O", "16b", 0.1015, 0.1879, 0.9641]], "relaxed_in": "r²SCAN", "starting_structure": "a calculated one from the Alexandria database"}, "values": {"net_doping_per_cm3": [1e+18, 1e+19, 1e+20, 1e+21], "seebeck_coefficient_microvolt_per_K": {"300 K": [725, 527, 332, 152], "600 K": [799, 600, 402, 206], "900 K": [830, 632, 434, 235]}, "seebeck_coefficient_with_scattering_by_density_of_states_microvolt_per_K": {"300 K": [642, 445, 257, 126], "600 K": [781, 583, 387, 208], "900 K": [830, 631, 434, 240]}, "seebeck_coefficient_by_axis_microvolt_per_K": {"a": {"300 K": [656, 458, 262, 84], "600 K": [758, 560, 363, 183], "900 K": [839, 641, 444, 260]}, "b": {"300 K": [708, 510, 313, 125], "600 K": [780, 581, 383, 190], "900 K": [827, 629, 431, 237]}, "c": {"300 K": [744, 546, 350, 167], "600 K": [808, 609, 411, 212], "900 K": [830, 632, 433, 232]}}, "conductivity_over_relaxation_time_1e18_per_ohm_m_s": {"300 K": [0.013, 0.13, 1.3, 12], "600 K": [0.011, 0.11, 1.1, 11], "900 K": [0.01, 0.1, 1.0, 10]}, "conductivity_over_relaxation_time_by_axis_1e18_per_ohm_m_s": {"a": {"300 K": [0.0047, 0.047, 0.44, 2.6], "600 K": [0.0025, 0.025, 0.24, 2.0], "900 K": [0.0021, 0.021, 0.21, 2.0]}, "b": {"300 K": [0.0087, 0.087, 0.86, 7.2], "600 K": [0.0063, 0.063, 0.63, 5.7], "900 K": [0.0056, 0.056, 0.55, 5.3]}, "c": {"300 K": [0.026, 0.26, 2.6, 26], "600 K": [0.025, 0.25, 2.5, 25], "900 K": [0.024, 0.24, 2.4, 23]}}, "fermi_level_below_the_valence_band_top_eV": {"300 K": [-0.15, -0.09, -0.02, 0.05], "600 K": [-0.36, -0.24, -0.12, 0.02], "900 K": [-0.58, -0.4, -0.22, -0.03]}, "conductivity_mass_in_electron_masses": {"300 K": [2.2, 2.2, 2.2, 2.4], "600 K": [2.5, 2.5, 2.5, 2.6], "900 K": [2.7, 2.7, 2.7, 2.8]}, "seebeck_mass_in_electron_masses": {"300 K": [6.0, 6.0, 6.1, 6.2], "600 K": [5.3, 5.3, 5.3, 5.1], "900 K": [4.5, 4.5, 4.5, 4.3]}, "highest_power_factor_over_relaxation_time_1e10_W_per_m_K2_s": {"300 K": 27, "600 K": 46, "900 K": 56}, "doping_at_that_power_factor_per_cm3": {"300 K": 9e+20, "600 K": 1e+21, "900 K": 1e+21}, "seebeck_coefficient_at_that_power_factor_microvolt_per_K": {"300 K": 158, "600 K": 206, "900 K": 235}, "gap_of_these_bands_eV": 4.35}, "ground_state": {"method": "r²SCAN", "program": "dft", "energy_above_hull_meV_per_atom": 15, "magnetic_order": "none"}, "notes_on_the_results": {"notes": ["The bands are r²SCAN's, corrected by a fit to HSE06's own levels at 64 k-points. Near the edges the fit misses a point that is left out of it by about 4 meV, on average.", "The bands have a gap of 4.35 eV, against a gap of 3.53 eV in r²SCAN with spin–orbit coupling.", "Within 0.3 eV of their top, the valence bands have maxima at a point near k = (0.28, 0.99, 0.45) (4 valleys). Here k is in the reciprocal axes of the conventional cell. Valleys with a barrier of under 15 meV between them count as one.", "The highest power factor is sought among the dopings of 10¹⁷ to 10²¹ per cm³ that give the coefficient the carriers' own sign, and leave the Fermi level within 0.5 eV of the gap. At 600 and 900 K it is still rising at one of those limits.", "The remaining notes are on the crystal's structure and ground state.", "The crystal lies 15 meV per atom above another structure of this formula, a measured one (COD 1520934) in space group P2_12_12_1.", "Another structure of this formula, a measured one (COD 1530871) in space group P4_32_12, lies 14 meV per atom below the crystal."]}, "run_times": {"this_property": ["r²SCAN+SOC single point with band energies, 3 runs (6 atoms, 5×5×5 k-mesh): from 11 s (bands at 90 k-points) to 13 s (bands at 113 k-points) on 16 vCPUs (AMD EPYC), summing to 36 s.", "r²SCAN+SOC single point with band energies, 4 runs (6 atoms, 5×5×5 k-mesh): from 10 s (bands at 9 k-points) to 13 s (bands at 19 k-points) on 4 vCPUs (AMD EPYC), summing to 49 s.", "Gaussian-process model of a hybrid's correction to the bands, 3 runs: 1 to 2 s each on 4 vCPUs (AMD EPYC), summing to 5 s.", "HSE06+SOC single point with band energies, 2 runs (6 atoms, 75 k-points, light settings): 59 s (bands at 20 k-points) and 60 s (bands at 26 k-points) on 16 vCPUs (AMD EPYC).", "BoltzTraP2, band interpolation and Boltzmann transport (6 atoms, 10 bands, 322 irreducible k-points): 12 s on 4 vCPUs (AMD EPYC).", "BoltzTraP2, band interpolation and search for valleys (6 atoms, 10 bands, 322 irreducible k-points): 7 s on 4 vCPUs (AMD EPYC).", "Together these used 46 vCPU-minutes."]}}